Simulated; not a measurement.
{"formula": "Tl2PbMgBr6", "space_group": "P2_1/c", "property": "relaxed structure and formation energy", "method": {"name": "r²SCAN+rVV10", "program": "dft"}, "notes": ["A learned potential took the relaxation's first steps, and DFT finished it. No distortion of lower symmetry was looked for, except any that an order of spins or orbitals brings, so the crystal may be unstable against one.", "The values with spin–orbit coupling rest on a further run, with no atom moved. All the others leave it out. In our tests on four compounds of Pb, formation energies lay 0.12 eV per atom below measured enthalpies on average without the coupling, and 0.03 below with it.", "The hull is built from a list of measured and predicted phases of these elements, in the same method. Most of those were relaxed by a learned potential and then loosely by DFT, which in a few left the potential's cell as it was.", "Without spin–orbit coupling, which lowers free atoms of Tl, Pb, Bi and Po, the cohesive energy is too high.", "A label such as Br1 counts that element's sites, in the structure's order.", "The formation energy is relative to hcp Tl, fcc Pb, hcp Mg and solid Br₂.", "Our list of phases has no other structure of this formula, so none was compared.", "Without spin–orbit coupling, the gap in r²SCAN+rVV10 of a halide of Tl or Pb is typically about 10% too narrow.", "With spin–orbit coupling a gap in r²SCAN+rVV10 is usually too narrow, so it needn't be nearer the real one than the gap without."], "structure": {"cell": {"a": 7.294, "b": 7.998, "c": 13.013, "beta": 123.42}, "sites": [["Tl", "4e", 0.2144, 0.0908, 0.7514], ["Pb", "2a", 0, 0, 0], ["Mg", "2d", 0.5, 0, 0.5], ["Br", "4e", 0.146, 0.1716, 0.4537], ["Br", "4e", 0.2877, 0.7063, 0.4505], ["Br", "4e", 0.3722, 0.02, 0.2649]], "relaxed_in": "r²SCAN+rVV10", "before_relaxation": {"source": "a calculated one from the Alexandria database", "space_group": "P2_1/c", "cell": {"a": 7.61, "b": 8.037, "c": 13.396, "beta": 124.58}, "sites": [["Tl", "4e", 0.2242, 0.0785, 0.7514], ["Pb", "2a", 0, 0, 0], ["Mg", "2d", 0.5, 0, 0.5], ["Br", "4e", 0.1591, 0.1814, 0.4516], ["Br", "4e", 0.2727, 0.7128, 0.4489], ["Br", "4e", 0.3692, 0.0225, 0.2659]]}}, "values": {"formation_energy_eV_per_atom": -1.192, "energy_above_hull_meV_per_atom": 36, "cohesive_energy_eV_per_atom": 3.04, "band_gap_eV": 3.39, "gap_is_direct": false, "least_direct_gap_eV": 3.4, "density_g_per_cm3": 5.87, "volume_Å3_per_atom": 31.68, "magnetic_order": "none", "formation_energy_with_spin_orbit_eV_per_atom": -1.127, "band_gap_with_spin_orbit_eV": 2.86, "least_direct_gap_with_spin_orbit_eV": 2.86, "dimensions_of_bonding": 3, "is_polar": false, "nearest_neighbours_Å": {"Mg–Br": 2.67, "Pb–Br": 2.99, "Tl–Br": 3.26}, "neighbours": {"Tl": "8 Br at 3.26 to 3.68 Å [1 more Br at 4.26 Å]", "Pb": "6 Br (2 at 2.99, 2 at 3.01 and 2 at 3.02 Å) [PbBr₆ octahedron, angles 86 to 94°]", "Mg": "6 Br (2 at 2.67, 2 at 2.68 and 2 at 2.69 Å) [MgBr₆ octahedron]", "Br1": "1 Mg at 2.68 Å, 1 Pb at 3.02 Å and 3 Tl (1 at 3.27, 1 at 3.50 and 1 at 3.68 Å)", "Br2": "1 Mg at 2.69 Å, 1 Pb at 3.01 Å and 3 Tl (1 at 3.33, 1 at 3.51 and 1 at 3.68 Å)", "Br3": "1 Mg at 2.67 Å, 1 Pb at 2.99 Å and 2 Tl at 3.26 and 3.29 Å"}, "lowest_mixture_of_other_formulas": [{"formula": "TlMgBr3", "space_group": "Pnma", "share_of_atoms": 0.5, "formation_energy_eV_per_atom": -1.424, "structure_is_by_analogy": true}, {"formula": "TlPb2Br5", "space_group": "P2_1/c", "share_of_atoms": 0.32, "formation_energy_eV_per_atom": -1.051, "structure_is_from": "the Materials Project"}, {"formula": "Tl3PbBr5", "space_group": "P2_12_12_1", "share_of_atoms": 0.18, "formation_energy_eV_per_atom": -1.0, "structure_is_from": "the Materials Project"}], "energy_above_that_mixture_meV_per_atom": 36}, "notes_on_the_results": {"notes": ["Through its 8 Br, Tl shares faces with 1 Pb and 1 Mg, edges with 4 Tl, 2 Pb and 2 Mg, and corners with 6 Tl, 1 Pb and 1 Mg. Through its 6 Br, Pb shares faces with 2 Tl, edges with 4 Tl, and corners with 2 Tl and 6 Mg. Through its 6 Br, Mg shares faces with 2 Tl, edges with 4 Tl, and corners with 2 Tl and 6 Pb.", "No moments survive from a start with parallel spins.", "The band gap is indirect, from a point near k = (0, 0.33, 0.11) to the zone-boundary point k = (0.5, 0, 0). The least direct gap lies at the zone-boundary point k = (0.5, 0, 0). Here k is in the reciprocal axes of the conventional cell."], "on_the_method": {"known_error": "On compounds with a large volume per atom in our tests, it missed measured formation enthalpies by 0.06 eV per atom and volumes by 1.7% on average. Its competing phases and elements may have used any of our builds. Put on one zero, their energies agreed within 0.13 meV per atom in nine of ten, but about one magnetic run in fifty ended in another state."}}, "run_times": {"relaxation_and_ground_state": ["The learned potential PET-MAD, first guess at the structure, which DFT may not use (20 atoms): 24 s on 4 vCPUs (Intel Xeon).", "r²SCAN+rVV10 single point (20 atoms, 18 k-points, spin-polarised): 14 s on 16 vCPUs (Intel Xeon).", "r²SCAN+rVV10 single point (20 atoms, 12 k-points): 21 s on 4 vCPUs (Intel Xeon).", "r²SCAN+rVV10 relaxation, 2 runs (20 atoms): 12 s (72 k-points, 2 steps) and 15 s (18 k-points, 7 steps) on 16 vCPUs (Intel Xeon).", "r²SCAN+rVV10 single point with band energies, 3 runs (20 atoms, 24 k-points): from 7 s (bands at 15 k-points) to 24 s (bands at 69 k-points) on 16 vCPUs (Intel Xeon), summing to 42 s.", "r²SCAN+rVV10+SOC single point with band energies, 2 runs (20 atoms, 12 k-points): 21 s (with a search for the band edges over many further k-points) and 25 s (bands at 13 k-points) on 16 vCPUs (Intel Xeon).", "Together these used 37 vCPU-minutes."]}}